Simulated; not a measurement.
{"formula": "ScHfZr2N", "space_group": "P4/mmm", "property": "electric field gradients and quadrupole couplings", "method": {"name": "r²SCAN", "program": "dft", "known_error": "In our tests on 74 crystals, 83 quadrupole couplings of various elements lay typically 10% from the measured ones, and within 25% four times in five, though small ones can be far off."}, "notes": ["The gradients are for atoms at rest. Vzz is the tensor's principal value of largest size. A coupling is the size of eQVzz/h, for the isotope's tabulated quadrupole moment Q (Stone, IAEA, INDC(NDS)-0833, 2021).", "Spin–orbit coupling is left out, which can move the gradients at and beside Hf. In our tests it moved some heavy elements' by next to nothing, and Bi's in Bi₂Se₃ by over half."], "caution": "Some of these results are doubtful; see the notes after them.", "values": {"sites": {"Sc": {"Vzz_1e21_V_per_m2": 0.97, "asymmetry": 0.0, "Vzz_axis": "along c", "isotope": "45Sc", "quadrupole_coupling_size_MHz": 5.16, "highest_NQR_line_MHz": 1.11}, "Hf": {"Vzz_1e21_V_per_m2": -38.7, "asymmetry": 0.0, "isotope": "177Hf", "quadrupole_coupling_size_MHz": 3152, "highest_NQR_line_MHz": 676}, "Zr": {"Vzz_1e21_V_per_m2": -14.0, "asymmetry": 0.0, "isotope": "91Zr", "quadrupole_coupling_size_MHz": 59.6, "highest_NQR_line_MHz": 17.9}, "N": {"Vzz_1e21_V_per_m2": -1.25, "asymmetry": 0.0, "isotope": "14N", "quadrupole_coupling_size_MHz": 0.618, "highest_NQR_line_MHz": 0.463}}}, "structure": {"cell": {"a": 4.614, "c": 4.423}, "sites": [["Sc", "1a", 0, 0, 0], ["Hf", "1c", 0.5, 0.5, 0], ["Zr", "2e", 0, 0.5, 0.5], ["N", "1d", 0.5, 0.5, 0.5]], "relaxed_in": "r²SCAN", "starting_structure": "a calculated one from the Alexandria database"}, "ground_state": {"method": "r²SCAN", "program": "dft", "energy_above_hull_meV_per_atom": 135, "magnetic_order": "none"}, "notes_on_the_results": {"notes": ["At Hf, Zr and N, a coarser mesh of k-points may change the gradient by up to a quarter, or by 0.04 × 10²¹ V/m² where it is small."]}, "run_times": {"this_property": ["r²SCAN single point with electric field gradients, 2 runs (5 atoms): 21 s (1,960 k-points) and 32 s (4,056 k-points) on 4 vCPUs (Intel Xeon)."]}}